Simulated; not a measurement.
{"material": "GaS on ZrS₃", "family": "stacked monolayers of unlike semiconductors", "design": {"first": "ZrS3", "second": "GaS"}, "what": "The band offsets of one monolayer on another. The barrier for an electron is the second sheet's conduction edge less the first's, and for a hole the first's valence edge less the second's. Where a sheet's two faces are of different elements, the one named last faces the other sheet. A polar sheet's free structure may be given either way up. No sheet's stability was tested. Structures are Cartesian, in Å.", "method": "Each free sheet is relaxed in r²SCAN+rVV10 within its structure type, after a rough relaxation in PBEsol. Its band edges against the vacuum are HSE06's, with r²SCAN's shift by spin–orbit coupling. A slightly strained common cell, relaxed in r²SCAN+rVV10, adds the dipole that joining makes. It stands for a twisted or incommensurate stack, on which the spacing and binding depend. The sheets' mixing of states and screening of each other are left out, as are excitons, and an alloy is one ordered cell. All is in VASP, without spin polarisation.", "check_against_measurements": {"summary": "No barrier for electrons was scored against a measurement in this family. Five between dichalcogenides of Mo, W or Pt were missed by 0.07 eV on average (Baranowski 2017, Li 2021, Catanzaro 2023, Zhao 2024, Zhang 2025). The one that was found for another sheet, from MoS₂ into BN, is converted from two measurements for holes that disagree (Xing 2020, Huberich 2026), and the calculation is 1.3 eV under their mean. The barrier for holes failed its check, mostly through doubtful measurements that it missed by up to 2.8 eV, as from WSe₂ into SnS₂ (Zribi 2019). It was 0.4 to 0.5 eV too small into BN from three dichalcogenides (Ulstrup 2019, Sushko 2020, Magorrian 2022), and 0.4 too large from MoSe₂ into PbI₂ (Xiao 2020). From WS₂ into GaS it is 0.97 eV, against 0.58 for stoichiometric GaS and 0.92 for a sulphur-poor film (Lu 2021). The least change below is a guess from those misses. No binding energy was checked.", "properties": {"barrier for electrons": {"bar": "unchecked", "least_change_taken_as_resolved": "0.6 eV"}}, "failed": {"barrier for holes": "an error in a change of 1.12 eV, against a bar of 0.35 and 1.07 for predicting no change, mostly through three doubtful measurements among nine"}}, "caution": "Some of these results are doubtful; see the notes after them.", "first": {"name": "ZrS3", "formula": "ZrS3", "structure_type": "chains of trigonal prisms, like ZrSe₃", "edges_against_the_facing_vacuum_eV": {"r2SCAN": {"valence": -6.283, "conduction": -4.78}, "HSE06": {"valence": -6.617, "conduction": -4.6}, "HSE06_with_spin_orbit_shift": {"valence": -6.613, "conduction": -4.6}}, "edges_in_this_cell's_zone": ["0.24 Å⁻¹ from Γ", "Γ"], "gap_eV": 2.013, "least_direct_gap_eV": 2.033, "vacuum_rise_from_far_to_facing_side_eV": -0.0, "before_relaxing": {"symbols": ["Zr", "Zr", "S", "S", "S", "S", "S", "S"], "cell": [[3.676942, 0.0, 0.0], [0.0, 5.219255, 0.0], [0.0, 0.0, 19.914611]], "positions": [[2.757707, 0.743109, 11.330891], [0.919236, 3.323566, 8.58372], [0.919236, 4.903999, 12.865038], [0.919236, 0.728393, 9.471279], [2.757707, 3.338282, 10.443332], [0.919236, 1.761316, 12.914611], [2.757707, 2.305359, 7.0], [2.757707, 4.381931, 7.049573]]}, "relaxed": {"symbols": ["Zr", "Zr", "S", "S", "S", "S", "S", "S"], "cell": [[3.635424, 0.0, 0.0], [0.0, 5.155382, 0.0], [0.0, 0.0, 19.916545]], "positions": [[2.726569, 0.718008, 11.340712], [0.908857, 3.298899, 8.575833], [0.908857, 4.837023, 12.907882], [0.908857, 0.720564, 9.472277], [2.726569, 3.296344, 10.444268], [0.908857, 1.74495, 12.916545], [2.726569, 2.271957, 7.0], [2.726569, 4.335267, 7.008663]]}}, "second": {"name": "GaS", "formula": "GaS", "structure_type": "like GaSe, with pairs of bonded cations", "edges_against_the_facing_vacuum_eV": {"r2SCAN": {"valence": -6.477, "conduction": -3.628}, "HSE06": {"valence": -6.811, "conduction": -3.51}, "HSE06_with_spin_orbit_shift": {"valence": -6.807, "conduction": -3.509}}, "edges_in_this_cell's_zone": ["0.34 Å⁻¹ from Γ", "M"], "gap_eV": 3.297, "least_direct_gap_eV": 3.82, "vacuum_rise_from_far_to_facing_side_eV": 0.0, "before_relaxing": {"symbols": ["S", "Ga", "Ga", "S"], "cell": [[3.4958, 0.0, 0.0], [-1.7479, 3.027452, 0.0], [0.0, 0.0, 18.517846]], "positions": [[0.0, 2.018301, 7.0], [0.0, 0.0, 8.038923], [0.0, 0.0, 10.478923], [0.0, 2.018301, 11.517846]]}, "relaxed": {"symbols": ["S", "Ga", "Ga", "S"], "cell": [[3.574396, 0.0, 0.0], [-1.787198, 3.095518, 0.0], [0.0, 0.0, 18.595889]], "positions": [[-0.0, 2.063679, 7.0], [-0.0, 0.0, 8.078039], [-0.0, 0.0, 10.51785], [-0.0, 2.063679, 11.595889]]}}, "alignment": "type I, with both carriers lowest in ZrS₃", "barriers_from_first_into_second_eV": {"electron": 1.083, "hole": 0.201}, "stack": {"principal_strains": [[0.0013, -0.0093], [0.0096, -0.0013]], "spacing_A": 3.402, "rigid_binding_meV_per_A2": 14.73, "rise_of_second_sheet_by_the_dipole_eV": -0.007, "before_relaxing": {"symbols": ["Zr", "Zr", "S", "S", "S", "S", "S", "S", "Zr", "Zr", "S", "S", "S", "S", "S", "S", "Zr", "Zr", "S", "S", "S", "S", "S", "S", "Zr", "Zr", "S", "S", "S", "S", "S", "S", "Zr", "Zr", "S", "S", "S", "S", "S", "S", "Zr", "Zr", "S", "S", "S", "S", "S", "S", "S", "Ga", "Ga", "S", "S", "Ga", "Ga", "S", "S", "Ga", "Ga", "S", "S", "Ga", "Ga", "S", "S", "Ga", "Ga", "S", "S", "Ga", "Ga", "S", "S", "Ga", "Ga", "S", "S", "Ga", "Ga", "S", "S", "Ga", "Ga", "S", "S", "Ga", "Ga", "S"], "cell": [[6.249928, 0.0, 0.0], [-0.023257, 17.849081, 0.0], [0.0, 0.0, 27.914434]], "positions": [[3.168502, 12.228781, 11.340712], [0.046127, 12.226935, 8.575833], [1.290406, 11.33938, 12.907882], [4.210286, 13.71473, 9.472277], [5.254271, 10.740986, 10.444268], [5.038973, 13.123621, 12.916545], [4.425583, 11.332095, 7.0], [6.094717, 10.141488, 7.008663], [1.089069, 9.253934, 11.340712], [4.216621, 9.252088, 8.575833], [5.460901, 8.364533, 12.907882], [2.130853, 10.739883, 9.472277], [3.174838, 7.766139, 10.444268], [2.95954, 10.148774, 12.916545], [2.34615, 8.357248, 7.0], [4.015284, 7.166641, 7.008663], [5.259563, 6.279087, 11.340712], [2.137188, 6.277241, 8.575833], [3.381468, 5.389686, 12.907882], [0.05142, 7.765036, 9.472277], [1.095405, 4.791292, 10.444268], [0.880106, 7.173927, 12.916545], [0.266717, 5.382401, 7.0], [1.935851, 4.191795, 7.008663], [3.18013, 3.30424, 11.340712], [0.057755, 3.302394, 8.575833], [1.302035, 2.414839, 12.907882], [4.221914, 4.790189, 9.472277], [5.265899, 1.816445, 10.444268], [5.050601, 4.19908, 12.916545], [4.437212, 2.407554, 7.0], [6.106346, 1.216948, 7.008663], [1.100697, 0.329394, 11.340712], [4.22825, 0.327547, 8.575833], [5.449273, 17.289074, 12.907882], [2.142481, 1.815342, 9.472277], [3.163209, 16.690679, 10.444268], [2.971168, 1.224233, 12.916545], [2.334522, 17.281789, 7.0], [4.003656, 16.091182, 7.008663], [5.247935, 15.203628, 11.340712], [2.12556, 15.201781, 8.575833], [3.36984, 14.314227, 12.907882], [0.039792, 16.689577, 9.472277], [1.083776, 13.715832, 10.444268], [0.868478, 16.098468, 12.916545], [0.255089, 14.306942, 7.0], [1.924223, 13.116335, 7.008663], [4.458013, 14.449265, 20.914434], [3.414033, 16.234173, 19.836395], [3.414033, 16.234173, 17.396584], [4.458013, 14.449265, 16.318545], [1.335375, 12.664357, 20.914434], [0.291395, 14.449265, 19.836395], [0.291395, 14.449265, 17.396584], [1.335375, 12.664357, 16.318545], [4.462665, 10.879448, 20.914434], [3.418684, 12.664357, 19.836395], [3.418684, 12.664357, 17.396584], [4.462665, 10.879448, 16.318545], [1.340026, 9.09454, 20.914434], [0.296046, 10.879449, 19.836395], [0.296046, 10.879449, 17.396584], [1.340026, 9.09454, 16.318545], [4.467316, 7.309632, 20.914434], [3.423336, 9.094541, 19.836395], [3.423336, 9.094541, 17.396584], [4.467316, 7.309632, 16.318545], [1.344678, 5.524724, 20.914434], [0.300697, 7.309633, 19.836395], [0.300697, 7.309633, 17.396584], [1.344678, 5.524724, 16.318545], [4.471967, 3.739816, 20.914434], [3.427987, 5.524724, 19.836395], [3.427987, 5.524724, 17.396584], [4.471967, 3.739816, 16.318545], [1.349329, 1.954908, 20.914434], [0.305349, 3.739816, 19.836395], [0.305349, 3.739816, 17.396584], [1.349329, 1.954908, 16.318545], [4.476619, 0.17, 20.914434], [3.432638, 1.954908, 19.836395], [3.432638, 1.954908, 17.396584], [4.476619, 0.17, 16.318545], [1.330724, 16.234173, 20.914434], [0.31, 0.17, 19.836395], [0.31, 0.17, 17.396584], [1.330724, 16.234173, 16.318545]]}, "relaxed": {"symbols": ["Zr", "Zr", "S", "S", "S", "S", "S", "S", "Zr", "Zr", "S", "S", "S", "S", "S", "S", "Zr", "Zr", "S", "S", "S", "S", "S", "S", "Zr", "Zr", "S", "S", "S", "S", "S", "S", "Zr", "Zr", "S", "S", "S", "S", "S", "S", "Zr", "Zr", "S", "S", "S", "S", "S", "S", "S", "Ga", "Ga", "S", "S", "Ga", "Ga", "S", "S", "Ga", "Ga", "S", "S", "Ga", "Ga", "S", "S", "Ga", "Ga", "S", "S", "Ga", "Ga", "S", "S", "Ga", "Ga", "S", "S", "Ga", "Ga", "S", "S", "Ga", "Ga", "S", "S", "Ga", "Ga", "S"], "cell": [[6.249928, 0.0, 0.0], [-0.023257, 17.849081, 0.0], [0.0, 0.0, 27.909275]], "positions": [[3.167666, 12.227241, 11.35758], [0.045737, 12.227993, 8.576514], [1.277143, 11.329394, 12.923182], [4.210941, 13.71161, 9.481595], [5.254511, 10.742759, 10.450351], [5.044899, 13.123548, 12.940102], [4.414183, 11.330637, 7.002467], [6.101712, 10.14313, 7.005781], [1.091605, 9.252891, 11.353386], [4.217749, 9.252502, 8.579292], [5.456337, 8.369774, 12.921738], [2.131352, 10.742178, 9.481751], [3.174959, 7.764221, 10.451034], [2.96754, 10.146217, 12.934238], [2.336645, 8.357776, 7.00547], [4.022342, 7.168511, 7.008145], [5.259439, 6.282334, 11.355575], [2.137619, 6.276417, 8.577646], [3.379881, 5.383663, 12.939628], [0.051334, 7.76222, 9.481448], [1.096978, 4.791703, 10.451127], [0.889683, 7.176567, 12.935815], [0.257389, 5.382756, 7.0], [1.943515, 4.194527, 7.006381], [3.18226, 3.305669, 11.354243], [0.057601, 3.30373, 8.576977], [1.290738, 2.419235, 12.902011], [4.221871, 4.789642, 9.481235], [5.265966, 1.817542, 10.449806], [5.071006, 4.202903, 12.912823], [4.425982, 2.406466, 7.002546], [6.113458, 1.218908, 7.005725], [1.102428, 0.329631, 11.350063], [4.229119, 0.327483, 8.577416], [5.446517, 17.285006, 12.925097], [2.14411, 1.816584, 9.480343], [3.1632, 16.689726, 10.450474], [2.975475, 1.227839, 12.945972], [2.324623, 17.281889, 7.00546], [4.010528, 16.09265, 7.008249], [5.245417, 15.20167, 11.352018], [2.125751, 15.200842, 8.578363], [3.358508, 14.31131, 12.922232], [0.037816, 16.687958, 9.479432], [1.084356, 13.714287, 10.451394], [0.87907, 16.090125, 12.902078], [0.246236, 14.307878, 7.000289], [1.931976, 13.119231, 7.006385], [4.46206, 14.448909, 20.906729], [3.411206, 16.232675, 19.836372], [3.414721, 16.234037, 17.400654], [4.467636, 14.455981, 16.33101], [1.338524, 12.664275, 20.903891], [0.288689, 14.450486, 19.835868], [0.291625, 14.449852, 17.399764], [1.341171, 12.671498, 16.323675], [4.465223, 10.879876, 20.907003], [3.415288, 12.665927, 19.834815], [3.416403, 12.665704, 17.393486], [4.4679, 10.883407, 16.313729], [1.342693, 9.09429, 20.902782], [0.291879, 10.879451, 19.833721], [0.291325, 10.88094, 17.39093], [1.340917, 9.095717, 16.316849], [4.471156, 7.311027, 20.905778], [3.419974, 9.093164, 19.833438], [3.420475, 9.094033, 17.388396], [4.469588, 7.304595, 16.318989], [1.348225, 5.525793, 20.905661], [0.29762, 7.307605, 19.83341], [0.298324, 7.30671, 17.391274], [1.347156, 5.521158, 16.319113], [4.474281, 3.74103, 20.905017], [3.42467, 5.52497, 19.834768], [3.423329, 5.525465, 17.396011], [4.469457, 3.736546, 16.335276], [1.350819, 1.956133, 20.909275], [0.300809, 3.740289, 19.835749], [0.301303, 3.743136, 17.396408], [1.3502, 1.950363, 16.339382], [4.478799, 0.169808, 20.905944], [3.427623, 1.954249, 19.837068], [3.426378, 1.951852, 17.401836], [4.479373, 0.172498, 16.333705], [1.334636, 16.234881, 20.907783], [0.3057, 0.168566, 19.837538], [0.303365, 0.166606, 17.402442], [1.337738, 16.236621, 16.338766]]}}, "notes_on_the_results": {"warnings": ["One barrier is too near zero for this method to settle the type of alignment."]}, "run_times": ["r²SCAN+rVV10 relaxation of a free sheet in VASP, on 9×6 k-points (8 atoms): 1,529 s on 16 vCPUs (AMD EPYC).", "r²SCAN and HSE06 bands of a free sheet in VASP, on 14×10 k-points (8 atoms): 818 s on 60 vCPUs (Intel Xeon).", "r²SCAN bands of a free sheet with spin–orbit coupling in VASP, on 14×10 k-points (8 atoms): 204 s on 60 vCPUs (Intel Xeon).", "r²SCAN+rVV10 relaxation of a free sheet in VASP, on 9×9 k-points (4 atoms): 364 s on 16 vCPUs (AMD EPYC).", "r²SCAN and HSE06 bands of a free sheet in VASP, on 18×18 k-points (4 atoms): 616 s on 16 vCPUs (AMD EPYC).", "r²SCAN bands of a free sheet with spin–orbit coupling in VASP, on 36×36 k-points (4 atoms): 1,015 s on 16 vCPUs (AMD EPYC).", "r²SCAN+rVV10 search for the stack's spacing in VASP, on 4×2 k-points (88 atoms): 1,012 s on 60 vCPUs (AMD EPYC).", "r²SCAN+rVV10 relaxation of the stack in VASP, on 4×2 k-points (88 atoms): 2,554 s on 60 vCPUs (AMD EPYC).", "r²SCAN+rVV10 energy and dipole of the stack in VASP, on 4×2 k-points (88 atoms): 1,291 s on 60 vCPUs (AMD EPYC).", "r²SCAN+rVV10 energy and dipole of the stack's lower sheet in VASP, on 4×2 k-points (48 atoms): 525 s on 60 vCPUs (Intel Xeon).", "r²SCAN+rVV10 energy and dipole of the stack's upper sheet in VASP, on 4×2 k-points (40 atoms): 753 s on 60 vCPUs (Intel Xeon)."]}